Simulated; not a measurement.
{"formula": "LaSe2I2", "space_group": "P-1", "property": "spin–orbit splittings at the band edges", "method": {"name": "r²SCAN with spin–orbit coupling", "program": "dft", "known_error": "In our tests on 11 semiconductors with no atom heavier than tellurium, r²SCAN's split-off energies were typically 5% under the measured ones (in Carrier and Wei, arXiv:cond-mat/0403409), while its gaps are usually too narrow, and its spin splittings have had only one test against measurement (Sakano et al., arXiv:1205.3005)."}, "notes": ["The bands, and so the gap, were made self-consistent with spin–orbit coupling, with no atom moved.", "The crystal has an inversion, which with time reversal keeps every level twofold, so no band's spins are split.", "Coordinates of k are in the reciprocal axes of the conventional cell.", "The remaining notes are on the crystal's structure and ground state.", "The gap in r²SCAN+rVV10 is typically 20 to 30% too narrow, by our tests."], "values": {"r²SCAN_gap_without_the_coupling_eV": 1.48, "r²SCAN_gap_with_the_coupling_eV": 1.45, "valence_top_at": "zone-boundary point k = (0.5, 0, −0.5)", "conduction_bottom_at": "near k = (0.17, −0.08, 0.08)", "valence_spin_splitting_meV": 0, "valence_spin_splitting_coefficient_α_eV_Å": 0, "conduction_spin_splitting_meV": 0, "conduction_spin_splitting_coefficient_α_eV_Å": 0}, "structure": {"cell": {"a": 8.043, "b": 8.19, "c": 8.437, "alpha": 119.53, "beta": 116.23, "gamma": 89.81}, "sites": [["La", "2i", -0.0006, 0.1633, 0.3323], ["Se", "2i", 0.0481, 0.7835, 0.0228], ["Se", "2i", 0.2746, 0.0488, 0.1529], ["I", "2i", 0.297, 0.1564, 0.7296], ["I", "2i", 0.2984, 0.5896, 0.6084]], "relaxed_in": "r²SCAN+rVV10", "starting_structure": "a calculated one from the Alexandria database"}, "ground_state": {"method": "r²SCAN+rVV10", "program": "dft", "energy_above_hull_meV_per_atom": 77, "magnetic_order": "none"}, "notes_on_the_results": {"notes": ["Without the coupling, neither edge is a threefold level that lies clear of the other bands, so no split-off energy is given."]}, "run_times": {"this_property": ["r²SCAN single point (10 atoms, 3×3×3 k-mesh): 15 s on 4 vCPUs (Intel Xeon).", "r²SCAN single point (10 atoms, 5×5×5 k-mesh): 26 s on 16 vCPUs (Intel Xeon).", "r²SCAN single point with band energies, 2 runs (10 atoms, 3×3×3 k-mesh): 10 s (bands at 119 k-points) and 11 s (bands at 61 k-points) on 16 vCPUs.", "r²SCAN+SOC single point with band energies (10 atoms, 3×3×3 k-mesh, with a search for the band edges over many further k-points): 31 s on 16 vCPUs (Intel Xeon).", "Together these used 22 vCPU-minutes."]}}